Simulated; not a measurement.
{"formula": "CoO", "space_group": "F-43m", "property": "altermagnetism and spin splitting", "method": {"name": "r²SCAN+U (U = 2.3 eV on Co)", "program": "dft", "known_error": "Its classing of a given order agreed with a second analysis for all 137 antiferromagnets in our tests, so it is as sure as the calculated order and structure."}, "notes": ["The remaining notes are on the crystal's structure and ground state.", "In our tests on oxides, the gap in r²SCAN with a U missed measured ones by 0.5 eV on average, and was about as often too wide as too narrow.", "r²SCAN+U can choose the wrong magnetic order, or give one to a crystal that really has none."], "caution": "The crystal's structure or ground state is in some doubt; see the notes after the results.", "structure": {"cell": {"a": 4.56}, "sites": [["Co", "4a", 0, 0, 0], ["O", "4c", 0.25, 0.25, 0.25]], "relaxed_in": "r²SCAN+U (U = 2.3 eV on Co)", "starting_structure": "a calculated one from the Materials Project"}, "values": {"is_altermagnet": false, "largest_spin_moment_within_a_sphere_μB": 2.44}, "measured": ["Measured on CoO (rock salt, Fm-3m): ordered moment 3.8 μB (for Co).", "Measured on CoO (NaCl type, Fm-3m): ordered moment 3.8 μB (for Co, extrapolated to 0 K).", "Measured on CoO (Fm-3m): ordered moment 3.8 μB (for Co, bulk)."], "ground_state": {"method": "r²SCAN+U", "program": "dft", "energy_above_hull_meV_per_atom": 0, "magnetic_order": "antiferromagnetic"}, "notes_on_the_results": {"notes": ["In the calculated order, spins are opposed in 2/3 of the Co–Co pairs at 3.22 Å and in 1/3 at 4.56 Å. The real crystal's pattern can be another.", "It isn't an altermagnet, since a translation takes one spin's atoms to the other's, which makes the two spins' bands the same at every k-point. None of the orders that were searched is one.", "The remaining notes are on the crystal's structure and ground state.", "The lowest calculated mixture of competing phases rests on the fitted energy of Co, with which that metal's compounds are usually off by 0.1 eV for each of its atoms, and seldom by over 0.3. Alloys and other metal-rich compounds of Co are left out in r²SCAN+U, and one of them might lower the mixture.", "In its magnetic order, a distortion strains the crystal by up to 0.5%, which is averaged out in the structure that is given."]}}